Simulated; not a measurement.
{"formula": "La2Pd4Sn3Ge", "space_group": "P-4m2", "property": "plasma frequency and Fermi velocity", "method": {"name": "r²SCAN", "program": "The DFT code and BoltzTraP2 26.3.1", "known_error": "In our tests on 28 metals, its plasma frequencies missed the measured ones by 13% in the median and were mostly too high, most of all in the magnets Fe and FeSn, at 1.7 and 2.6 times the measured."}, "notes": ["BoltzTraP2 interpolated the bands from 234 irreducible k-points. The sums over the Fermi surface are at 300 K, without spin–orbit coupling. The plasma frequency is Drude's, unscreened. All electrons are taken to have one mean free path λ, which isn't calculated. Correlations that make electrons heavier are left out."], "structure": {"cell": {"a": 4.584, "c": 10.489}, "sites": [["La", "2g", 0, 0.5, 0.2559], ["Pd", "1a", 0, 0, 0], ["Pd", "1b", 0.5, 0.5, 0], ["Pd", "2g", 0, 0.5, 0.6204], ["Sn", "1c", 0.5, 0.5, 0.5], ["Sn", "2g", 0, 0.5, 0.871], ["Ge", "1d", 0, 0, 0.5]], "relaxed_in": "r²SCAN", "starting_structure": "a calculated one from the Alexandria database"}, "values": {"plasma_frequency_eV": 4.42, "rms_fermi_velocity_1e5_m_per_s": 5.47, "resistivity_times_mean_free_path_1e-16_ohm_m2": 14.7, "lowest_plasma_frequency_eV": 2.85, "highest_plasma_frequency_eV": 5.02, "resistivity_times_mean_free_path_along_best_axis_1e-16_ohm_m2": 11.6, "resistivity_times_mean_free_path_along_worst_axis_1e-16_ohm_m2": 31.5}, "ground_state": {"method": "r²SCAN", "program": "dft", "energy_above_hull_meV_per_atom": 24, "magnetic_order": "none"}, "notes_on_the_results": {"notes": ["The plasma frequency is 5.02 eV in the ab plane and 2.85 along c, with a root mean square of 4.42. On their own k-mesh, these sums have 0.55 states per eV and atom at the Fermi level.", "The resistivity times λ is 11.6 × 10⁻¹⁶ Ω m² in the ab plane and 31.5 along c, with a harmonic mean of 14.7."]}, "run_times": {"this_property": ["r²SCAN single point with band energies (10 atoms, 196 k-points, bands at 42 k-points): 29 s on 4 vCPUs (AMD EPYC).", "r²SCAN single point with band energies, 4 runs (10 atoms, 196 k-points): from 15 s (bands at 105 k-points) to 39 s (bands at 320 k-points) on 16 vCPUs (AMD EPYC), summing to 1.9 min.", "BoltzTraP2, band interpolation and Boltzmann transport, 3 runs (10 atoms, 7 bands): from 4 s (42 irreducible k-points) to 6 s (234 irreducible k-points) on 4 vCPUs (Intel Xeon), summing to 14 s.", "Together these used 33 vCPU-minutes."]}}